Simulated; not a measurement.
{"formula": "BaNbF6", "space_group": "P-1", "property": "refractive index and optical absorption", "method": {"name": "r²SCAN by independent particles, moved to HSE06's gap, without excitons, local fields, phonons or spin–orbit coupling", "program": "dft", "known_error": "We have no test on magnets, and in our tests on 54 other crystals with direct gaps over 1.2 eV, it missed the refractive index measured below the gap by 3% on average."}, "notes": ["The onsets share the error of HSE06's gap. In our one test on a magnet of a 4d or 5d metal HSE06's gap was about 2 eV wider than the measured one, and in 44 magnetic insulators of 3d metals it missed by 0.7 eV on average.", "The remaining notes are on the crystal's structure and ground state.", "r²SCAN can choose the wrong magnetic order, or give one to a crystal that really has none."], "caution": "Some of these results are doubtful; see the notes after them.", "structure": {"cell": {"a": 4.82, "b": 4.842, "c": 5.17, "alpha": 83.63, "beta": 97.1, "gamma": 82.55}, "sites": [["Ba", "1a", 0, 0, 0], ["Nb", "1h", 0.5, 0.5, 0.5], ["F", "2i", 0.1668, 0.728, 0.5734], ["F", "2i", 0.26, 0.4397, 0.1693], ["F", "2i", 0.435, 0.1632, 0.739]], "relaxed_in": "r²SCAN", "starting_structure": "a calculated one from the Alexandria database"}, "values": {"refractive_index_at_long_wavelengths": 1.59, "electronic_permittivity": 2.51, "refractive_index_at_589_nm": 1.6, "refractive_index_at_589_nm_by_polarisation": {"at 31° from b": 1.58, "at 28° from c": 1.59, "at 46° from a": 1.63}, "birefringence_at_long_wavelengths": 0.046, "birefringence_at_589_nm": 0.048, "abbe_number": null, "onset_of_direct_absorption_at_1_per_μm_eV": 3.78, "onset_above_band_gap_eV": 1.43, "onset_of_direct_absorption_at_10_per_μm_eV": 7.72, "direct_absorption_at_589_nm_per_μm": 0, "efficiency_of_an_ideal_solar_cell_0.5_μm_thick_by_direct_absorption_percent": 2.7}, "ground_state": {"method": "r²SCAN", "program": "dft", "energy_above_hull_meV_per_atom": 33, "magnetic_order": "antiferromagnetic", "kind_of_order_is_decided_in_this_method": false}, "notes_on_the_results": {"notes": ["Every transition is moved up by 1.53 eV, which makes the least direct gap 2.38 eV, as in HSE06. The band gap in HSE06 is 2.35 eV, and without phonons nothing is absorbed between the two.", "The transition across r²SCAN's least direct gap is forbidden or nearly so: its Kane energy 2|p|²/m is under 0.01 eV. No transition at that point up to 3.0 eV higher has a mean Kane energy of 1 eV.", "Direct absorption that is under 1 per μm, but can still matter in a thick piece, begins at the least direct gap of 2.38 eV.", "Some polarisation reaches 1 per μm at 2.42 eV, and each has done so by 3.79 eV. But they don't all reach it at once until 7.55 eV.", "The mean index doesn't rise from 656 nm to 486, where it is 1.60 and 1.58, so it has no Abbe number.", "Sunlight (AM1.5G) offers 8.2 mA/cm² above the band gap of 2.35 eV, of which a film 500 nm thick on a mirror, with no reflection at its front, absorbs 1.5. With only the radiative loss of a perfect absorber with that gap, a film's efficiency would be 2.7%. That is as uncertain as the absorption near the edge.", "The shift exceeds the gap that it corrects, so the strength of the absorption near the edge is uncertain. Where that absorption is strong, the index is uncertain too, even at long wavelengths. In a magnet one shift for all transitions is crude, and those within an ion's own shell, which colour many such crystals, are missing.", "The remaining notes are on the crystal's structure and ground state.", "The crystal's relaxation moved far from the starting structure.", "The magnetic order is undecided, since the lowest states are too close to rank with confidence.", "The gap depends on the order: in r²SCAN and on the same k-points, another state, with a net moment of 1.0 μB per formula unit, has a gap that is 0.08 eV narrower.", "Without a U, the gap in r²SCAN of a compound with moments on an open d shell can be several times too narrow."]}, "run_times": {"this_property": ["HSE06 single point with band energies (16 atoms, 40 k-points, bands at 5 k-points, spin-polarised): 52 s on 16 vCPUs (AMD EPYC).", "r²SCAN single point with independent-particle optics (16 atoms, 180 k-points, 135 bands, k·p interpolation between the k-points, spin-polarised): 55 s on 16 vCPUs (AMD EPYC).", "r²SCAN single point with independent-particle optics (16 atoms, 180 k-points, 1 k-point for the optics, 42 empty bands, spin-polarised): 35 s on 16 vCPUs (AMD EPYC).", "Together these used 38 vCPU-minutes."]}}